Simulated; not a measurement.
{"material": "amorphous Dy₀.₆Zr₀.₄O₁.₇ on GaN", "family": "amorphous insulators on GaN and silicon carbide", "design": {"channel": "GaN", "host": "Dy", "guest": "Zr", "share": 0.4, "nitrogen": 0}, "what": "one cell of amorphous Dy₀.₆Zr₀.₄O₁.₇", "formula": "Dy22Zr15O63", "method": "Quenched from the melt with the learned potential PET-MAD, which also gave the vibrations, and relaxed with its cell in r²SCAN (our DFT code). The gap with vibrations is from one snapshot, so its difference from the gap at rest is noisy. A gap is at Γ. It passes over one filled level for every 20 anions, and up to as many empty ones that are spread over fewer than ten atoms. The optical permittivity is from r²SCAN in VASP.", "check_against_measurements": {"summary": "Barriers for holes were compared with 18 photoemission values from three groups, mostly of simple oxides on GaN. A change of insulator within one group's values was 0.63 eV off, against 1.03 eV for predicting no change, but among the metal oxides alone it was hardly better than predicting no change. Barriers for electrons failed the same check (1.6 eV off, no better than no change), and oxynitrides, the interface's own dipole and the other properties are unchecked.", "properties": {"barrier for holes": {"bar": "missed, with an error in a change of 0.63 eV, where 0.5 was allowed and predicting no change gives 1.03", "least_change_taken_as_resolved": "0.65 eV"}}, "failed": {"barrier for electrons": "an error in a change of 1.63 eV, against a bar of 0.50 and 1.60 for predicting no change"}}, "known_limit": "Against 12 measured cases on GaN and SiC, ten of this method's conduction edges were within about 0.8 eV, as often high as low. MgO's was about 3 eV too low, and that of an oxide of Al and Ti 1.5 eV too high. So a change in the barrier for electrons between insulators was no better than predicting none. Where our DFT code holds a lanthanide's 4f shell in the core, it uses pslibrary's PAW files with an added f projector. That projector was set by agreement with VASP, so a repeat in VASP isn't wholly independent.", "caveats": ["The learned potential treated Dy as Y. DFT has Dy with its 4f shell in the core, so the edges leave out any 4f levels.", "By our own rule, a cell is partly crystallised if its cations' strongest Bragg peak is over half a perfect crystal's. Glassy ones have 0.15 to 0.4 of it, and some lie between.", "The hybrid's gaps of these glasses can miss those of real films by about 2 eV either way. Silica's is 9.9 eV against a measured 8.9 (Afanas'ev and Stesmans, 2000), and MgO's barriers on GaN are 2.3 eV for holes and 0.1 for electrons, against a measured 1.2 and 2.8 (Supardan and colleagues, 2019)."], "quench_ps": 14.4, "partly_crystallised": false, "density_g_cm3": 7.08, "optical_permittivity_zz": 4.115, "gap_ev": {"r2scan": 4.377, "hse06": 5.396, "dielectric_dependent_pbe0": 6.075, "dielectric_dependent_pbe0_with_vibrations": 5.612}, "cations": {"Dy": {"anions_around": 6.682, "median_bond_angstrom": 2.308}, "Zr": {"anions_around": 6.067, "median_bond_angstrom": 2.115}}, "largest_force_left_ev_angstrom": 0.041, "structure_from_learned_potential": {"lattice_angstrom": [[11.243, 0.0, 0.0], [0.0, 11.243, 0.0], [0.0, 0.0, 11.243]], "sites_fractional": [["O", 0.5296, 0.6823, 0.3832], ["Zr", 0.4954, 0.4185, 0.7618], ["O", 0.6326, 0.3355, 0.1537], ["O", 0.2066, 0.109, 0.1994], ["Dy", 0.3443, 0.8293, 0.4532], ["Zr", 0.7724, 0.0046, 0.2087], ["O", 0.9984, 0.2067, 0.6186], ["Dy", 0.4646, 0.3603, 0.2588], ["O", 0.2635, 0.597, 0.1347], ["O", 0.9064, 0.2208, 0.8506], ["Dy", 0.0694, 0.0711, 0.0576], ["O", 0.7797, 0.5991, 0.4738], ["O", 0.038, 0.2563, 0.1218], ["O", 0.4007, 0.0317, 0.9849], ["O", 0.7146, 0.6657, 0.1968], ["Dy", 0.345, 0.1394, 0.833], ["Dy", 0.8803, 0.0047, 0.8255], ["Dy", 0.8017, 0.4044, 0.7792], ["O", 0.7506, 0.6231, 0.9252], ["Dy", 0.4849, 0.8723, 0.6829], ["O", 0.1063, 0.426, 0.9415], ["O", 0.6524, 0.53, 0.7096], ["Zr", 0.7013, 0.7071, 0.7775], ["Dy", 0.5777, 0.9523, 0.9614], ["O", 0.2932, 0.4088, 0.3619], ["O", 0.4819, 0.9684, 0.5182], ["O", 0.3147, 0.7955, 0.6553], ["O", 0.8351, 0.4047, 0.9849], ["O", 0.4365, 0.203, 0.3719], ["Zr", 0.4207, 0.6867, 0.9629], ["Zr", 0.1134, 0.0697, 0.5607], ["O", 0.4679, 0.8029, 0.0939], ["Dy", 0.7822, 0.8615, 0.5254], ["O", 0.8979, 0.8682, 0.2103], ["O", 0.3813, 0.5569, 0.821], ["O", 0.088, 0.44, 0.2398], ["O", 0.7456, 0.2712, 0.6433], ["O", 0.0103, 0.8465, 0.9289], ["O", 0.2586, 0.7527, 0.9262], ["Zr", 0.5847, 0.7858, 0.2415], ["Dy", 0.0453, 0.371, 0.5076], ["Dy", 0.6884, 0.5115, 0.0774], ["Dy", 0.2965, 0.4413, 0.9963], ["O", 0.1994, 0.3982, 0.6343], ["O", 0.6207, 0.7541, 0.6097], ["O", 0.1562, 0.9022, 0.1442], ["Zr", 0.8376, 0.1613, 0.5301], ["O", 0.3709, 0.3244, 0.8665], ["Dy", 0.8423, 0.7807, 0.0278], ["Zr", 0.6322, 0.164, 0.7356], ["O", 0.6855, 0.9013, 0.3506], ["O", 0.1581, 0.2211, 0.4309], ["O", 0.959, 0.6194, 0.0899], ["O", 0.4814, 0.2534, 0.6734], ["O", 0.4903, 0.5372, 0.0398], ["O", 0.1565, 0.1325, 0.8972], ["O", 0.8123, 0.1812, 0.2048], ["Zr", 0.2012, 0.5682, 0.3098], ["Dy", 0.775, 0.2199, 0.0131], ["O", 0.5332, 0.7747, 0.8527], ["O", 0.2466, 0.1437, 0.6548], ["O", 0.8723, 0.037, 0.035], ["Dy", 0.8968, 0.6307, 0.2984], ["O", 0.7509, 0.861, 0.8667], ["O", 0.0915, 0.707, 0.2706], ["Zr", 0.1801, 0.2729, 0.2505], ["O", 0.6112, 0.4235, 0.3868], ["Dy", 0.3374, 0.974, 0.1495], ["Zr", 0.988, 0.4319, 0.0804], ["O", 0.0389, 0.5522, 0.4408], ["O", 0.6321, 0.3204, 0.8473], ["O", 0.8392, 0.4516, 0.2207], ["O", 0.1906, 0.9447, 0.4523], ["O", 0.1001, 0.6685, 0.6815], ["Zr", 0.9544, 0.6315, 0.5844], ["O", 0.2782, 0.6486, 0.4506], ["O", 0.5055, 0.0334, 0.7755], ["Dy", 0.1252, 0.7302, 0.0714], ["O", 0.9417, 0.4655, 0.66], ["Zr", 0.5409, 0.0575, 0.3714], ["O", 0.6957, 0.1481, 0.4114], ["O", 0.5912, 0.0612, 0.194], ["O", 0.6897, 0.8784, 0.1045], ["O", 0.8483, 0.7454, 0.6801], ["O", 0.938, 0.0224, 0.4558], ["Dy", 0.0838, 0.2795, 0.7942], ["Dy", 0.3362, 0.2885, 0.5333], ["Zr", 0.6078, 0.5688, 0.501], ["Dy", 0.0466, 0.8867, 0.3326], ["O", 0.3172, 0.3206, 0.1402], ["Dy", 0.2765, 0.5841, 0.6396], ["O", 0.7584, 0.0308, 0.6503], ["O", 0.0438, 0.972, 0.6968], ["O", 0.8818, 0.3033, 0.4258], ["O", 0.4491, 0.48, 0.5914], ["O", 0.4375, 0.9071, 0.301], ["Dy", 0.1421, 0.8252, 0.7786], ["O", 0.9359, 0.7708, 0.4515], ["Zr", 0.7504, 0.3201, 0.3041], ["O", 0.694, 0.0955, 0.8905]]}, "structure_after_r2scan": {"lattice_angstrom": [[11.282, 0.096, 0.426], [0.096, 11.135, 0.238], [0.426, 0.238, 11.133]], "sites_fractional": [["O", 0.5321, 0.6946, 0.4006], ["Zr", 0.4896, 0.4134, 0.7687], ["O", 0.6378, 0.339, 0.1628], ["O", 0.1842, 0.108, 0.218], ["Dy", 0.3556, 0.8384, 0.4465], ["Zr", 0.7908, 0.0001, 0.2188], ["O", 0.9994, 0.1894, 0.6021], ["Dy", 0.4722, 0.4064, 0.2608], ["O", 0.2561, 0.5928, 0.1076], ["O", 0.903, 0.2196, 0.8465], ["Dy", 0.0577, 0.1007, 0.066], ["O", 0.7844, 0.6002, 0.4754], ["O", 0.1038, 0.2925, 0.0987], ["O", 0.407, 0.0603, 0.9982], ["O", 0.7279, 0.6748, 0.1977], ["Dy", 0.3417, 0.1364, 0.8306], ["Dy", 0.8846, 0.0076, 0.8267], ["Dy", 0.7962, 0.3905, 0.7845], ["O", 0.7526, 0.6124, 0.9247], ["Dy", 0.4698, 0.857, 0.6891], ["O", 0.0815, 0.4405, 0.9197], ["O", 0.6452, 0.5235, 0.7089], ["Zr", 0.6939, 0.7043, 0.7854], ["Dy", 0.5701, 0.9406, 0.9589], ["O", 0.3001, 0.4251, 0.3744], ["O", 0.4839, 0.9683, 0.5194], ["O", 0.3103, 0.774, 0.6381], ["O", 0.831, 0.3896, 0.9938], ["O", 0.4432, 0.2152, 0.367], ["Zr", 0.4062, 0.6749, 0.9998], ["Zr", 0.1377, 0.0698, 0.5597], ["O", 0.4496, 0.8174, 0.0983], ["Dy", 0.7743, 0.8589, 0.5186], ["O", 0.9012, 0.8449, 0.2032], ["O", 0.4236, 0.522, 0.9047], ["O", 0.0862, 0.4267, 0.2742], ["O", 0.75, 0.2619, 0.645], ["O", 0.0027, 0.8329, 0.9179], ["O", 0.2659, 0.7606, 0.9185], ["Zr", 0.577, 0.7764, 0.2324], ["Dy", 0.0449, 0.3668, 0.491], ["Dy", 0.6985, 0.5181, 0.0938], ["Dy", 0.2594, 0.4194, 0.9922], ["O", 0.1885, 0.3841, 0.6241], ["O", 0.6182, 0.753, 0.6176], ["O", 0.1426, 0.9163, 0.1267], ["Zr", 0.8429, 0.1514, 0.5242], ["O", 0.3234, 0.329, 0.8356], ["Dy", 0.8341, 0.7793, 0.0259], ["Zr", 0.6312, 0.1523, 0.7353], ["O", 0.6798, 0.9007, 0.348], ["O", 0.1791, 0.2197, 0.4371], ["O", 0.9601, 0.612, 0.0854], ["O", 0.4827, 0.2466, 0.6804], ["O", 0.5117, 0.5879, 0.1424], ["O", 0.1495, 0.1345, 0.8927], ["O", 0.853, 0.1913, 0.1928], ["Zr", 0.1976, 0.5713, 0.2979], ["Dy", 0.7419, 0.2092, 0.0282], ["O", 0.5253, 0.7631, 0.865], ["O", 0.2693, 0.1211, 0.6475], ["O", 0.8725, 0.0279, 0.0347], ["Dy", 0.8903, 0.6435, 0.2926], ["O", 0.7456, 0.856, 0.8674], ["O", 0.0863, 0.7055, 0.2583], ["Zr", 0.2048, 0.2768, 0.2557], ["O", 0.6151, 0.4317, 0.3946], ["Dy", 0.3228, 0.9798, 0.1509], ["Zr", 0.9741, 0.428, 0.082], ["O", 0.0833, 0.5603, 0.4643], ["O", 0.6178, 0.3097, 0.853], ["O", 0.8381, 0.4564, 0.2259], ["O", 0.1891, 0.9419, 0.4403], ["O", 0.0932, 0.6563, 0.6831], ["Zr", 0.9524, 0.6286, 0.5875], ["O", 0.2878, 0.6691, 0.4038], ["O", 0.5037, 0.0172, 0.7781], ["Dy", 0.1128, 0.7427, 0.0582], ["O", 0.9378, 0.4535, 0.6543], ["Zr", 0.5457, 0.0657, 0.3658], ["O", 0.6925, 0.1572, 0.4199], ["O", 0.6369, 0.0944, 0.1921], ["O", 0.68, 0.8839, 0.1105], ["O", 0.8422, 0.7415, 0.6783], ["O", 0.8978, 0.0114, 0.4031], ["Dy", 0.0825, 0.2957, 0.7874], ["Dy", 0.3474, 0.2873, 0.5368], ["Zr", 0.6112, 0.5718, 0.5122], ["Dy", 0.0472, 0.889, 0.3252], ["O", 0.3418, 0.3324, 0.145], ["Dy", 0.2497, 0.5753, 0.5818], ["O", 0.7627, 0.0212, 0.6468], ["O", 0.0486, 0.964, 0.6887], ["O", 0.8819, 0.3021, 0.4208], ["O", 0.4359, 0.4874, 0.6051], ["O", 0.447, 0.9322, 0.2894], ["Dy", 0.1416, 0.8112, 0.7679], ["O", 0.9402, 0.7667, 0.4501], ["Zr", 0.7492, 0.3106, 0.3087], ["O", 0.6926, 0.0868, 0.8898]]}, "run_times": ["r²SCAN and HSE06 on the channel's crystal in our DFT code (4 atoms): 11 s on 16 vCPUs (Intel Xeon).", "melt, quench and vibrations of the glass with PET-MAD, 6 runs (100 atoms): 1,843 to 2,062 s each on 4 vCPUs (AMD EPYC).", "r²SCAN relaxation of the glass in our DFT code, 6 runs (100 atoms): 295 to 882 s each on 16 vCPUs (Intel Xeon).", "levels of the glass in our DFT code, once with HSE06 and twice with dielectric-dependent PBE0, 6 runs (100 atoms): 363 to 774 s each on 16 vCPUs (Intel Xeon).", "melt and quench of the insulator on the channel with PET-MAD, 10 runs (285 atoms): 1,331 to 2,233 s each on 16 vCPUs (AMD EPYC).", "r²SCAN relaxation of the stack in our DFT code, 10 runs (375 atoms): 444 to 1,521 s each on 16 vCPUs (Intel Xeon)."]}